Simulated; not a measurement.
{"formula": "CsSrSbCl6", "space_group": "P312", "property": "orbital make-up of the electronic states", "method": {"name": "r²SCAN+rVV10, with Löwdin's projections of the states", "program": "our DFT code", "known_error": "In our tests on 61 crystals, our DFT code and VASP agreed within 0.05 eV on a centre and 1 point on a share nine times in ten, but another choice of orbitals often changes a share by 10 to 60% of itself, and typically moves a centre by 0.1 eV, or by 0.3 for an early metal's d and 0.7 for a metal's p."}, "notes": ["Our DFT code projects the states on free atoms' orbitals, made orthogonal by Löwdin's method, and our own script averages over energy, so counts and shares are approximate.", "A shell's centre is the mean energy of the middle 80% of its filled states, over all its element's atoms, and its marks are the means around their 10% and 90% points. Its count includes its share of the bonds, so a formally empty shell has one too.", "Energies are from the valence-band top, and states are counted down to −17 eV. A shell may have gaps between its marks, so its centre is a mean and needn't be a level. Weight in a distant band can pull a mark far out, and the centre too.", "The shares of the highest filled and the lowest empty state are means over any states that are degenerate with them. Those within 0.3 eV can differ, since a flatter band nearby can outweigh that state.", "The rest of the states lies in shells that aren't named, such as most elements' outer s, or in no orbital, as between the atoms. Most metals' empty p shells aren't projected on, so their neighbours' counts and shares take in part of that weight.", "The empty d shell of Sr is projected on for the shares, and not for the counts.", "The empty d shell of Cs isn't projected on, so the other atoms' shares take in part of that weight.", "The d shell of Sr is wide enough to take in part of the neighbours' states, so its weight in the filled states can be too high.", "These states are calculated without spin–orbit coupling, which would split Cs 5p and Sb 5p.", "The remaining notes are on the crystal's structure and ground state.", "The gap of a halide in r²SCAN+rVV10 is typically 25 to 35% too narrow, by our tests.", "With spin–orbit coupling a gap in r²SCAN+rVV10 is usually too narrow, so it needn't be nearer the real one than the gap without."], "values": {"filled_shells": {"Cs 5p": {"electrons_per_atom": 6.0, "centre_eV": -6.68, "lower_mark_eV": -6.7, "upper_mark_eV": -6.5}, "Sb 5s": {"electrons_per_atom": 2.0, "centre_eV": -6.82, "lower_mark_eV": -11.5, "upper_mark_eV": 0.0}, "Sb 5p": {"electrons_per_atom": 1.9, "centre_eV": null, "lower_mark_eV": null, "upper_mark_eV": -3.7}, "Cl 3p": {"electrons_per_atom": 5.6, "centre_eV": -2.03, "lower_mark_eV": -3.6, "upper_mark_eV": -1.2}}, "shares_within_0.3_eV_of_the_valence_band_top_percent": {"Cl 3p": 72, "Sb 5s": 24, "Sr 4d": 2, "the rest": 2}, "shares_within_0.3_eV_of_the_conduction_band_bottom_percent": {"Sb 5p": 60, "Cl 3p": 23, "Sr 4d": 3, "the rest": 15}, "shares_of_the_highest_filled_state_percent": {"Cl 3p": 72, "Sb 5s": 24, "Sr 4d": 2, "the rest": 2}, "shares_of_the_lowest_empty_state_percent": {"Sb 5p": 59, "Cl 3p": 21, "Sr 4d": 4, "the rest": 16}}, "structure": {"cell": {"a": 7.307, "c": 7.203}, "sites": [["Cs", "1a", 0, 0, 0], ["Sr", "1d", "1/3", "2/3", 0.5], ["Sb", "1f", "2/3", "1/3", 0.5], ["Cl", "6l", 0.3877, 0.0224, 0.716]], "relaxed_in": "r²SCAN+rVV10", "starting_structure": "a calculated one from the Alexandria database"}, "ground_state": {"method": "r²SCAN+rVV10", "program": "our DFT code", "energy_above_hull_meV_per_atom": 89, "magnetic_order": "none"}, "notes_on_the_results": {"notes": ["Part of Sb 5p lies far down, among the s bands, which pull its lower mark down to −14.3 eV, and can pull its centre too, which comes out at −4.98 eV, so neither is given as a value.", "The highest energy at which Cs 5p holds most of the states is −6.57 eV, and the next band begins 2.75 eV above that."]}, "run_times": {"this_property": ["Our DFT code, r²SCAN+rVV10 single point with density of states, 2 runs (9 atoms, 4×4×4 k-mesh, 648-point k-mesh for the density of states): 32 to 39 s each on 16 vCPUs (Intel Xeon).", "Of these, the runs added for the analysis of the shells (methods run: r²SCAN+rVV10) used 10 vCPU-minutes.", "Of these, the runs added for the analysis of the band edges (methods run: r²SCAN+rVV10) used 8.5 vCPU-minutes.", "A calculation may also rest on runs that weren't added for it."]}}